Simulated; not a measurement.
{"formula": "V5W5Cr2", "space_group": "C2/m", "property": "magnetic ground state among collinear orders", "method": {"name": "r²SCAN", "program": "dft", "known_error": "On metals of V to Ni other than oxides and halides in our tests, it told rightly whether a magnet has a net moment or is an antiferromagnet in 82 of 96, made strong magnets' net moments 14% too large on average, and gave moments to 13 of 22 that have no magnetic order. Its competing phases and elements may have used any of our builds. Put on one zero, their energies agreed within 0.13 meV per atom in nine of ten, but about one magnetic run in fifty ended in another state."}, "notes": ["The values leave out spin–orbit coupling.", "r²SCAN puts the magnetic metals Cr, Fe and Co too low in energy beside many of their compounds, so one that has been made can seem unstable, most of all where that element is among its competing phases."], "structure": {"cell": {"a": 9.146, "b": 4.273, "c": 9.202, "beta": 110.19}, "sites": [["V", "2a", 0, 0, 0], ["V", "4i", 0.1627, 0, 0.4998], ["V", "4i", 0.2546, 0, 0.2538], ["W", "2d", 0, 0.5, 0.5], ["W", "4i", 0.3314, 0, 0.9973], ["W", "4i", 0.4152, 0, 0.7469], ["Cr", "4i", 0.0808, 0, 0.7492]], "relaxed_in": "r²SCAN", "starting_structure": "a calculated one from the Alexandria database"}, "values": {"magnetic_order": "none", "kind_of_order_is_decided_in_this_method": true, "net_moment_μB_per_formula_unit": 0.0}, "ground_state": {"method": "r²SCAN", "program": "dft", "energy_above_hull_meV_per_atom": 62}, "notes_on_the_results": {"notes": ["No lower state came from starting with parallel or opposed spins."]}}